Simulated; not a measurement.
{"formula": "Rb3AuH6", "space_group": "I4/mmm", "property": "Bader charges", "method": {"name": "r²SCAN, with Bader's analysis of the density", "program": "our DFT code", "known_error": "In our tests on over 100 crystals, our DFT code's and VASP's mean charges of an element differed by 0.01 e in the median, and by about 0.3 e at most, in perchlorates, where our DFT code's match a calculation with all the electrons."}, "notes": ["Sites are numbered by element in the order of the structure's list, and are given only where an element's atoms differ by 0.05 e or more.", "A Bader charge is not an oxidation state: in a salt it's usually smaller, and in an alloy it also counts how the atoms share the space.", "Our own script averages the atoms' charges, and gives any maximum of the density on a bond between two like atoms of a non-metal or metalloid to those atoms.", "The values leave out spin–orbit coupling.", "The remaining notes are on the crystal's structure and ground state.", "The gap in r²SCAN is typically 20 to 30% too narrow, by our tests."], "structure": {"cell": {"a": 5.72, "c": 12.406}, "sites": [["Rb", "2a", 0, 0, 0], ["Rb", "4d", 0, 0.5, 0.25], ["Au", "2b", 0, 0, 0.5], ["H", "4e", 0, 0, 0.2227], ["H", "8j", 0.2148, 0.5, 0]], "relaxed_in": "r²SCAN", "starting_structure": "a calculated one, made by putting other elements into a structure from the Materials Project or the Crystallography Open Database and relaxing it with the learned potential PET-OMat"}, "values": {"mean_charges_e": {"Rb": 0.8, "Au": 0.07, "H": -0.41}, "charges_of_unlike_sites_e": {"H1": -0.75, "H2": -0.25}, "mean_basin_volumes_Å3": {"Rb": 30.6, "Au": 31.8, "H": 13.2}}, "ground_state": {"method": "r²SCAN", "program": "our DFT code", "energy_above_hull_meV_per_atom": 32, "magnetic_order": "none"}, "run_times": {"this_property": ["Our DFT code, r²SCAN single point with Bader charges (10 atoms, 200 k-points): 8 s on 4 vCPUs (AMD EPYC)."]}}